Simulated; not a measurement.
{"formula": "NaErS2", "space_group": "R-3m", "property": "point defect", "of": {"defect": "S vacancy"}, "method": {"name": "r²SCAN supercell at one k-point, searched from several starting structures in PBEsol, corrected for its size, and set against HSE06's band edges", "program": "VASP 6.6.1, with our DFT code for the band edges and the permittivity, and pydefect 0.10.1 for the correction", "known_error": "Seven anion vacancies' levels were 0.6 eV from measured ones on average; formation energies were 0.5 eV off for Schottky and Frenkel pairs, nearly all in halides, and a like calculation of neutral oxygen vacancies was 0.8 eV off."}, "notes": ["Charges from +2 to 0 were calculated, in a supercell of 48 atoms whose images lie 10.5 Å apart. There, at one mean-value k-point, away from Γ, VASP relaxed six defect structures with PBEsol, and then, with r²SCAN, the best at each charge that the defect held. A relaxation stops, often at its first step in the second functional, once it is predicted to gain under 4 meV more in the first or 8 meV in the second, and that gain is counted. One that runs out of steps may have up to 50 meV left. The size correction (after Kumagai and Oba) uses a static permittivity of 8.4 to 14.3 by axis.", "Aligned by the mean electrostatic potential, HSE06's valence-band top lies 0.37 eV below r²SCAN's, and its conduction-band bottom 0.16 eV above r²SCAN's, whose gap is 2.72 eV with the supercell's settings. The 4f electrons of Er are held in the core, so any band edge, level or trapping that they would bring is left out. Unless it is said below, a deep level stays put while those edges move, so its depth changes by that edge's shift.", "The remaining notes are on the crystal's structure and ground state.", "Er is calculated as trivalent, with its 4f electrons held in the core, so their moment and levels are left out. Its PAW file is pslibrary's, regenerated with an added f projector that was set by agreement with VASP.", "The gap in r²SCAN is usually too narrow, but the 4f levels that are left out, above all Pr's and Tb's, can really lie inside a wide gap, and make the real one narrower still."], "caution": "Some of these results are doubtful; see the notes after them.", "structure": {"cell": {"a": 3.931, "c": 19.821}, "sites": [["Na", "3a", 0, 0, 0], ["Er", "3b", 0, 0, 0.5], ["S", "6c", 0, 0, 0.2421]], "relaxed_in": "r²SCAN", "starting_structure": "a measured one from the Crystallography Open Database"}, "values": {"host_band_gap_eV": 3.25, "stable_charges": [2, 1, 0], "further_charges_may_be_stable": true, "transition_levels": [{"charges": "+2/+1", "above_valence_band_eV": 1.93, "below_conduction_band_eV": 1.33}, {"charges": "+1/0", "above_valence_band_eV": 2.8, "below_conduction_band_eV": 0.45}], "formation_energy_with_fermi_level_at_valence_band_top_eV": {"+2": -3.56, "+1": -1.64, "0": 1.16}, "formation_energy_with_fermi_level_in_mid_gap_eV": -0.31, "growth_for_these_energies": {"favours_the_defect": "most", "chemical_potentials_from_elements_at_0_K_eV": {"S": -4.13}, "in_equilibrium_with": ["elemental Na", "solid NaEr₄S₅ from Alexandria"]}, "opposite_growth": {"chemical_potentials_from_elements_at_0_K_eV": {"S": 0.0}, "in_equilibrium_with": ["elemental S"], "adds_to_formation_energy_eV": 4.13}, "unpaired_electrons": {"+2": 0, "+1": 1, "0": 0}, "capture_of_a_carrier": {"charge_before": 1, "captures": "hole", "zero_phonon_line_eV": 1.93, "relaxation_energy_eV": 0.83, "mean_phonon_energy_meV": 22, "huang_rhys_factor": 37.4, "classical_barrier_to_nonradiative_capture_eV": 0.37, "emission_peak_if_radiative_eV": 1.1, "emission_width_at_300_K_eV": 0.5}}, "ground_state": {"method": "r²SCAN", "program": "our DFT code", "energy_above_hull_meV_per_atom": 0, "magnetic_order_without_4f_moments": "none"}, "notes_on_the_results": {"notes": ["At a charge of +2, its 3 nearest Er (at first 2.72 Å away) move about 0.3 Å outwards, and its 3 nearest Na (at first 2.90 Å away) move about 0.25 Å outwards. At a charge of +1, with one unpaired electron and 74% of the atoms' spin on three Er, its 3 nearest Er (at first 2.72 Å away) move about 0.1 Å outwards, and its 3 nearest Na (at first 2.90 Å away) move about 0.1 Å outwards. At a charge of 0, its 3 nearest Er (at first 2.72 Å away) move about 0.05 Å inwards, and its 3 nearest Na (at first 2.90 Å away) move about 0.05 Å inwards.", "At a charge of +1 the defect can capture a hole from the valence-band top, which frees 1.93 eV. The atoms then move, by 5.0 amu^½ Å in mass-weighted distance, and give 0.83 eV to phonons, so the emission peaks at 1.10 eV. Of that relaxation, 0.26 eV is the correction for the cell's size, mostly for the ions' polarisation beyond it. The motion and its forces are only those within the cell. By the forces that set off that motion, the phonons' mean energy is 22 meV, and so the Huang–Rhys factor is 37. That makes the band 0.32 eV wide at half its height in the cold, and 0.50 eV at 300 K. The two states' parabolas cross 0.37 eV up, which is the classical barrier to capture without light. Any error in HSE06's gap passes into these energies. Stiff modes rule the phonons' mean energy, so the Huang–Rhys factor is a lower bound. In our tests in GaN, this method's emission peaks were 0.15 to 0.9 eV too low.", "No run was made at a negative charge, since the search stops where PBEsol shows no level of the defect's own for more electrons, so such a state isn't ruled out.", "With the Fermi level less than 1.78 eV above the valence-band top its energy is below zero, so it would form until it had pushed the Fermi level back.", "HSE06 often makes so wide a gap too narrow, by a few tenths of an eV or, in the widest, by over 2 eV, so levels may lie further from one edge or both than is given, and one just inside the true gap may be missed. The edges' error also passes into the formation energies of charged states, and of those with a shallow or localised carrier.", "The remaining notes are on the crystal's structure and ground state.", "Learned potentials relaxed some other structures of this formula and put them higher, and DFT didn't calculate them, so one may still be lower."]}, "run_times": {"this_property": ["Our DFT code, r²SCAN single point (4 atoms, 108 k-points): 6 s on 4 vCPUs (Intel Xeon).", "Our DFT code, HSE06 single point with band energies (4 atoms, 108 k-points, bands at 1 k-point): 15 s on 16 vCPUs (Intel Xeon).", "Our DFT code, r²SCAN single point with band energies (4 atoms, 256 k-points, bands at 4 k-points): 7 s on 4 vCPUs (Intel Xeon).", "Our DFT code, r²SCAN DFPT Γ-point phonons, permittivity and Born charges with their ground state (4 atoms, 108 k-points, 256-point k-mesh for the field's response in a reduced basis, 400-point k-mesh for the sum of the electric susceptibility): 86 s on 4 vCPUs (AMD EPYC).", "pydefect, finite-size charge corrections, 8 runs: 2 to 3 s each on 4 vCPUs (Intel Xeon), summing to 17 s.", "Its runs, timed or not, include those on the perfect crystal, and any on an element, but not those behind its hull of competing phases."]}}